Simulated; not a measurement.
{"formula": "ZrTaNi6", "space_group": "P-6m2", "property": "Bader charges", "method": {"name": "r²SCAN, with Bader's analysis of the density", "program": "our DFT code", "known_error": "In our tests on over 100 crystals, our DFT code's and VASP's mean charges of an element differed by 0.01 e in the median, and by about 0.3 e at most, in perchlorates, where our DFT code's match a calculation with all the electrons."}, "notes": ["A Bader charge is not an oxidation state: in a salt it's usually smaller, and in an alloy it also counts how the atoms share the space.", "Our own script averages the atoms' charges, and gives any maximum of the density on a bond between two like atoms of a non-metal or metalloid to those atoms.", "Electrons between the atoms, as in an electride, count as an atom's unless the density has a maximum there.", "The values leave out spin–orbit coupling."], "values": {"mean_charges_e": {"Zr": 1.62, "Ta": 1.35, "Ni": -0.49}, "mean_basin_volumes_Å3": {"Zr": 11.8, "Ta": 13.0, "Ni": 12.4}}, "structure": {"cell": {"a": 5.167, "c": 4.278}, "sites": [["Zr", "1a", 0, 0, 0], ["Ta", "1d", "1/3", "2/3", 0.5], ["Ni", "3j", 0.5044, 0.4956, 0], ["Ni", "3k", 0.8238, 0.1762, 0.5]], "relaxed_in": "r²SCAN", "starting_structure": "a calculated one, made by putting other elements into a structure from the Materials Project or the Crystallography Open Database and relaxing it with the learned potential PET-OMat"}, "ground_state": {"method": "r²SCAN", "program": "our DFT code", "energy_above_hull_meV_per_atom": 11, "magnetic_order": "none"}, "run_times": {"this_property": ["Our DFT code, r²SCAN single point with Bader charges (8 atoms, 1,200 k-points): 30 s on 4 vCPUs (AMD EPYC)."]}}